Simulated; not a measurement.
{"series": "Ions by the loss of Me from GaMe₃₋ₙ(OMe)ₙ, in the gas", "what_changes": "the number of Me ligands that OMe replaces, n", "about": "These values are gathered from the members' own records, and the series may have further members that aren't given here. A pair of members is compared in the methods that have both. The methods disagree on it if two put it in opposite orders, each by more than any stated margin, and it's otherwise too close to tell if one is within that margin. Signs are counted likewise. A percentage is null where the mean size is within the margin. Agreement between methods doesn't show that they're right.", "quantities": [{"quantity": "the threshold at 0 K of dissociative attachment, with the electron on what is lost, in eV", "methods_and_checks": ["A threshold is the least energy that an electron has to bring for the parts at rest, with no barrier or resonance calculated, and a negative one means that the step gives out energy. Single points in PySCF, in a triple-zeta basis with diffuse functions (quadruple zeta for CCSD(T)), on ωB97X-D3(BJ) structures, with a shared spin–orbit shift and, unless the value is vertical, zero-point energy. A member may never have been made. Each ion has the lowest form that any start reached. Other isomers weren't searched for, and may lie lower. Thresholds of attachment aren't checked against measurements."], "members": [{"member": "e⁻ + GaMe3 → GaMe2 + CH3⁻", "ωB97M-V": 3.18, "PBE0-D3(BJ)": 3.2, "r²SCAN-D4": 3.11, "B2GP-PLYP-D3(BJ)": 3.22, "CCSD(T)": 3.21}, {"member": "e⁻ + GaMe2(OMe) → GaMe(OMe) + CH3⁻", "ωB97M-V": 3.14, "PBE0-D3(BJ)": 3.15, "r²SCAN-D4": 3.05, "B2GP-PLYP-D3(BJ)": 3.17, "CCSD(T)": 3.18}, {"member": "e⁻ + GaMe(OMe)2 → Ga(OMe)2 + CH3⁻", "ωB97M-V": 3.21, "PBE0-D3(BJ)": 3.2, "r²SCAN-D4": 3.08, "B2GP-PLYP-D3(BJ)": 3.25, "CCSD(T)": 3.26}], "agreement": {"margin": 0.05, "all methods": {"on_each_member's_sign": {"agree": 3, "disagree": 0}, "on_each_pair's_order": {"agree": 0, "disagree": 0, "too_close_to_tell": 3}}, "PBE0-D3(BJ) against ωB97M-V": {"on_each_member's_sign": {"agree": 3, "disagree": 0}, "on_each_pair's_order": {"agree": 0, "disagree": 0, "too_close_to_tell": 3}, "mean_difference": 0.00667, "mean_absolute_difference_as_percent_of_the_mean_size": 0.4, "mean_absolute_difference_in_changes_between_members_as_percent_of_their_mean_size": null}, "r²SCAN-D4 against ωB97M-V": {"on_each_member's_sign": {"agree": 3, "disagree": 0}, "on_each_pair's_order": {"agree": 0, "disagree": 0, "too_close_to_tell": 3}, "mean_difference": -0.0967, "mean_absolute_difference_as_percent_of_the_mean_size": 3.0, "mean_absolute_difference_in_changes_between_members_as_percent_of_their_mean_size": null}, "B2GP-PLYP-D3(BJ) against ωB97M-V": {"on_each_member's_sign": {"agree": 3, "disagree": 0}, "on_each_pair's_order": {"agree": 1, "disagree": 0, "too_close_to_tell": 2}, "mean_difference": 0.0367, "mean_absolute_difference_as_percent_of_the_mean_size": 1.2, "mean_absolute_difference_in_changes_between_members_as_percent_of_their_mean_size": null}, "CCSD(T) against ωB97M-V": {"on_each_member's_sign": {"agree": 3, "disagree": 0}, "on_each_pair's_order": {"agree": 1, "disagree": 0, "too_close_to_tell": 2}, "mean_difference": 0.04, "mean_absolute_difference_as_percent_of_the_mean_size": 1.3, "mean_absolute_difference_in_changes_between_members_as_percent_of_their_mean_size": null}}}, {"quantity": "the threshold at 0 K of dissociative ionisation, in eV", "methods_and_checks": ["A threshold is the least energy that an electron has to bring for the parts at rest, with no barrier or resonance calculated, and a negative one means that the step gives out energy. Single points in PySCF, in a triple-zeta basis with diffuse functions (quadruple zeta for CCSD(T)), on ωB97X-D3(BJ) structures, with a shared spin–orbit shift and, unless the value is vertical, zero-point energy. A member may never have been made. Each ion has the lowest form that any start reached. Other isomers weren't searched for, and may lie lower. The check that follows covers only the members that are marked as within it. On 16 measured thresholds of dissociative ionisation (of halomethanes, three hydrides and three carbonyls), ωB97M-V is off by a mean of 0.25 eV (2.1%), which passes the limit of 3% that was set beforehand, as do its trends."], "members": [{"member": "e⁻ + GaMe3 → GaMe2⁺ + CH3 + 2 e⁻", "ωB97M-V": 9.12, "PBE0-D3(BJ)": 9.04, "r²SCAN-D4": 8.98, "B2GP-PLYP-D3(BJ)": 9.05, "CCSD(T)": 9.22}, {"member": "e⁻ + GaMe2(OMe) → GaMe(OMe)⁺ + CH3 + 2 e⁻", "ωB97M-V": 9.75, "PBE0-D3(BJ)": 9.67, "r²SCAN-D4": 9.61, "B2GP-PLYP-D3(BJ)": 9.63, "CCSD(T)": 9.81}, {"member": "e⁻ + GaMe(OMe)2 → Ga(OMe)2⁺ + CH3 + 2 e⁻", "ωB97M-V": 10.66, "PBE0-D3(BJ)": 10.57, "r²SCAN-D4": 10.47, "B2GP-PLYP-D3(BJ)": 10.5, "CCSD(T)": 10.67}], "agreement": {"margin": 0.05, "all methods": {"on_each_member's_sign": {"agree": 3, "disagree": 0}, "on_each_pair's_order": {"agree": 3, "disagree": 0}}, "PBE0-D3(BJ) against ωB97M-V": {"on_each_member's_sign": {"agree": 3, "disagree": 0}, "on_each_pair's_order": {"agree": 3, "disagree": 0}, "mean_difference": -0.0833, "mean_absolute_difference_as_percent_of_the_mean_size": 0.8, "mean_absolute_difference_in_changes_between_members_as_percent_of_their_mean_size": 0.6}, "r²SCAN-D4 against ωB97M-V": {"on_each_member's_sign": {"agree": 3, "disagree": 0}, "on_each_pair's_order": {"agree": 3, "disagree": 0}, "mean_difference": -0.157, "mean_absolute_difference_as_percent_of_the_mean_size": 1.6, "mean_absolute_difference_in_changes_between_members_as_percent_of_their_mean_size": 3.2}, "B2GP-PLYP-D3(BJ) against ωB97M-V": {"on_each_member's_sign": {"agree": 3, "disagree": 0}, "on_each_pair's_order": {"agree": 3, "disagree": 0}, "mean_difference": -0.117, "mean_absolute_difference_as_percent_of_the_mean_size": 1.2, "mean_absolute_difference_in_changes_between_members_as_percent_of_their_mean_size": 5.8}, "CCSD(T) against ωB97M-V": {"on_each_member's_sign": {"agree": 3, "disagree": 0}, "on_each_pair's_order": {"agree": 3, "disagree": 0}, "mean_difference": 0.0567, "mean_absolute_difference_as_percent_of_the_mean_size": 0.6, "mean_absolute_difference_in_changes_between_members_as_percent_of_their_mean_size": 5.8}}}, {"quantity": "the threshold at 0 K of dissociative attachment, with the electron on what remains, in eV", "methods_and_checks": ["A threshold is the least energy that an electron has to bring for the parts at rest, with no barrier or resonance calculated, and a negative one means that the step gives out energy. Single points in PySCF, in a triple-zeta basis with diffuse functions (quadruple zeta for CCSD(T)), on ωB97X-D3(BJ) structures, with a shared spin–orbit shift and, unless the value is vertical, zero-point energy. A member may never have been made. Each ion has the lowest form that any start reached. Other isomers weren't searched for, and may lie lower. Thresholds of attachment aren't checked against measurements."], "members": [{"member": "e⁻ + GaMe3 → GaMe2⁻ + CH3", "ωB97M-V": 2.25, "PBE0-D3(BJ)": 2.24, "r²SCAN-D4": 2.09, "B2GP-PLYP-D3(BJ)": 2.24, "CCSD(T)": 2.22}, {"member": "e⁻ + GaMe2(OMe) → GaMe(OMe)⁻ + CH3", "ωB97M-V": 1.73, "PBE0-D3(BJ)": 1.73, "r²SCAN-D4": 1.57, "B2GP-PLYP-D3(BJ)": 1.74, "CCSD(T)": 1.74}, {"member": "e⁻ + GaMe(OMe)2 → Ga(OMe)2⁻ + CH3", "ωB97M-V": 1.0, "PBE0-D3(BJ)": 1.02, "r²SCAN-D4": 0.87, "B2GP-PLYP-D3(BJ)": 1.06, "CCSD(T)": 1.08}], "agreement": {"margin": 0.05, "all methods": {"on_each_member's_sign": {"agree": 3, "disagree": 0}, "on_each_pair's_order": {"agree": 3, "disagree": 0}}, "PBE0-D3(BJ) against ωB97M-V": {"on_each_member's_sign": {"agree": 3, "disagree": 0}, "on_each_pair's_order": {"agree": 3, "disagree": 0}, "mean_difference": 0.00333, "mean_absolute_difference_as_percent_of_the_mean_size": 0.6, "mean_absolute_difference_in_changes_between_members_as_percent_of_their_mean_size": 2.4}, "r²SCAN-D4 against ωB97M-V": {"on_each_member's_sign": {"agree": 3, "disagree": 0}, "on_each_pair's_order": {"agree": 3, "disagree": 0}, "mean_difference": -0.15, "mean_absolute_difference_as_percent_of_the_mean_size": 9.0, "mean_absolute_difference_in_changes_between_members_as_percent_of_their_mean_size": 2.4}, "B2GP-PLYP-D3(BJ) against ωB97M-V": {"on_each_member's_sign": {"agree": 3, "disagree": 0}, "on_each_pair's_order": {"agree": 3, "disagree": 0}, "mean_difference": 0.02, "mean_absolute_difference_as_percent_of_the_mean_size": 1.6, "mean_absolute_difference_in_changes_between_members_as_percent_of_their_mean_size": 5.6}, "CCSD(T) against ωB97M-V": {"on_each_member's_sign": {"agree": 3, "disagree": 0}, "on_each_pair's_order": {"agree": 3, "disagree": 0}, "mean_difference": 0.02, "mean_absolute_difference_as_percent_of_the_mean_size": 2.4, "mean_absolute_difference_in_changes_between_members_as_percent_of_their_mean_size": 8.8}}}]}